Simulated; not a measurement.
{"formula": "Sr2CrO4", "space_group": "P2_1/m", "property": "band gap", "method": {"name": "HSE06, without phonons or spin–orbit coupling", "program": "dft", "known_error": "In our tests on 44 magnetic insulators of 3d metals, HSE06 missed the measured gap, mostly an edge of absorption, by 0.7 eV on average, and was usually too wide."}, "notes": ["HSE06's band edges were sought on its k-mesh, at points where the ground state's bands lie at or near their edges, and where its own levels pointed to a narrower gap. So a place that symmetry doesn't fix is usually taken from those bands, and is only rough.", "Excitations within a partly filled d shell can absorb light far below this gap.", "Coordinates of k are in the reciprocal axes of the conventional cell.", "The remaining notes are on the crystal's structure and ground state.", "r²SCAN+U can choose the wrong magnetic order, or give one to a crystal that really has none."], "caution": "The crystal's structure or ground state is in some doubt; see the notes after the results.", "structure": {"cell": {"a": 5.366, "b": 5.804, "c": 7.083, "beta": 105.97}, "sites": [["Sr", "2e", 0.1122, 0.25, 0.1123], ["Sr", "2e", 0.8003, 0.25, 0.5047], ["Cr", "2e", 0.3774, 0.25, 0.738], ["O", "2e", 0.31, 0.25, 0.4726], ["O", "2e", 0.7141, 0.25, 0.8301], ["O", "4f", 0.1942, 0.0135, 0.7806]], "relaxed_in": "r²SCAN+U (U = 1 eV on Cr)", "starting_structure": "a calculated one from the Alexandria database"}, "values": {"band_gap_eV": 3.49, "gap_type": "indirect, but nearly direct", "valence_top_at": "zone-boundary point k = (0.5, 0.5, 0)", "conduction_bottom_at": "zone-boundary point k = (0.5, 0, 0)", "least_direct_gap_eV": 3.51, "least_direct_gap_at": "near k = (0.49, 0.5, −0.23)", "sizes_of_the_largest_moments_within_atomic_spheres_μB": {"Cr": 1.51}}, "measured": ["Measured on Sr2CrO4 (I4/mmm): band gap 0.3 eV (film, in-plane optical conductivity)."], "ground_state": {"method": "r²SCAN+U", "program": "dft", "energy_above_hull_meV_per_atom": 86, "band_gap_eV": 1.88, "magnetic_order": "antiferromagnetic", "kind_of_order_is_decided_in_this_method": false}, "notes_on_the_results": {"notes": ["The remaining notes are on the crystal's structure and ground state.", "The crystal lies 86 meV per atom above another structure of this formula, a measured one (COD 1539958) in space group Pna2_1.", "The magnetic order is undecided, since the lowest states are too close to rank with confidence.", "The gap depends on the order: in r²SCAN+U and on the same k-points, another state, with a net moment of 2.0 μB per formula unit, has a gap that is 0.18 eV narrower."]}, "run_times": {"this_property": ["HSE06 single point with band energies (14 atoms, 36 k-points, bands at 9 k-points, spin-polarised): 70 s on 16 vCPUs (Intel Xeon)."]}}